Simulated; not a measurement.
{"formula": "NaCSO3Cl3·H2O", "space_group": "P2_1/c", "property": "refractive index and optical absorption", "method": {"name": "r²SCAN+rVV10 by independent particles, moved to HSE06's gap, without excitons, local fields, phonons or spin–orbit coupling", "program": "dft", "known_error": "In our tests on 54 crystals with direct gaps over 1.2 eV, it missed the refractive index measured below the gap by 3% on average, while Abbe numbers were about a quarter too high, and absorption near the edge was often only half the measured."}, "notes": ["Local fields would lower the index and the absorption most for light polarised perpendicular to its layers. In our tests on four layered semiconductors, that index less the one within the layers was 0.2 to 0.6 too high, so a large birefringence may be half the real one, and a small one many times too small or of the wrong sign.", "The onsets share the error of HSE06's gap. In our tests on 19 crystals other than halides to which it gave over 6 eV, HSE06 missed the measured gap, mostly an edge of absorption, by 0.65 eV on average, and was usually too narrow.", "Coordinates of k are in the reciprocal axes of the conventional cell.", "The remaining notes are on the crystal's structure and ground state.", "The gap in r²SCAN+rVV10 is typically 20 to 30% too narrow, by our tests."], "structure": {"cell": {"a": 12.31, "b": 5.778, "c": 10.454, "beta": 105.18}, "sites": [["Na", "4e", 0.0964, 0.0478, 0.2242], ["H", "4e", 0.1275, -0.012, 0.8138], ["H", "4e", 0.1165, 0.1429, 0.9315], ["C", "4e", 0.3221, 0.583, 0.0573], ["S", "4e", 0.1732, 0.5446, 0.0639], ["Cl", "4e", 0.342, 0.0776, 0.4198], ["Cl", "4e", 0.3461, 0.62, 0.5354], ["Cl", "4e", 0.4119, 0.0203, 0.7062], ["O", "4e", 0.0825, 0.1096, 0.8384], ["O", "4e", 0.107, 0.6187, 0.9345], ["O", "4e", 0.1638, 0.6912, 0.1735], ["O", "4e", 0.166, 0.2025, 0.5894]], "relaxed_in": "r²SCAN+rVV10", "starting_structure": "a measured one from the Crystallography Open Database"}, "values": {"refractive_index_at_long_wavelengths": 1.64, "electronic_permittivity": 2.69, "refractive_index_at_589_nm": 1.66, "refractive_index_at_589_nm_by_polarisation": {"along a": 1.59, "along b": 1.69, "perpendicular to the ab plane": 1.69}, "birefringence_at_long_wavelengths": 0.09, "birefringence_at_589_nm": 0.094, "abbe_number": 56, "onset_of_direct_absorption_at_1_per_μm_eV": 6.5, "onset_above_band_gap_eV": 0.22, "onset_of_direct_absorption_at_10_per_μm_eV": 6.99, "direct_absorption_at_589_nm_per_μm": 0, "efficiency_of_an_ideal_solar_cell_0.5_μm_thick_by_direct_absorption_percent": 0.0}, "ground_state": {"method": "r²SCAN+rVV10", "program": "dft", "energy_above_hull_meV_per_atom": 138, "magnetic_order": "none"}, "notes_on_the_results": {"notes": ["Every transition is moved up by 1.34 eV, which makes the least direct gap 6.40 eV, as in HSE06. The band gap in HSE06 is 6.28 eV, and without phonons nothing is absorbed between the two.", "The transition across r²SCAN+rVV10's least direct gap, at a point near k = (0.46, 0.23, 0), is forbidden or nearly so: its Kane energy 2|p|²/m is under 0.01 eV. The first transition at that point whose mean Kane energy is 1 eV or more lies 1.40 eV higher.", "Some polarisation reaches 1 per μm at 6.48 eV, and at 6.59 eV all of them do, a spread of 0.11 eV. The first polarisation lies along b and the last at 50° from c, 90° apart.", "Up to 13 eV, the mean ε₂, smoothed by 0.1 eV, has peaks of 2.4 at 8.2 eV, 2.7 at 9.4 eV, 4.5 at 11.5 eV and 3.9 at 12.6 eV.", "The remaining notes are on the crystal's structure and ground state.", "Its volume ends 7% smaller than in the measured structure from which it began. The calculation leaves out thermal and zero-point expansion."]}, "run_times": {"this_property": ["HSE06 single point with band energies (48 atoms, 8 k-points, bands at 6 k-points): 36 s on 32 vCPUs (AMD EPYC).", "r²SCAN+rVV10 single point with independent-particle optics (48 atoms, 30 k-points, 282 bands, k·p interpolation between the k-points): 50 s on 16 vCPUs (AMD EPYC).", "r²SCAN+rVV10 single point with independent-particle optics (48 atoms, 30 k-points, 1 k-point for the optics, 93 empty bands): 34 s on 16 vCPUs (AMD EPYC).", "Together these used 42 vCPU-minutes."]}}